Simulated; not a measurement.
{"formula": "Y3AgAl3", "space_group": "C2/m", "property": "plasma frequency and Fermi velocity", "method": {"name": "r²SCAN", "program": "The DFT code and BoltzTraP2 26.3.1", "known_error": "In our tests on 28 metals, its plasma frequencies missed the measured ones by 13% in the median and were mostly too high, most of all in the magnets Fe and FeSn, at 1.7 and 2.6 times the measured."}, "notes": ["BoltzTraP2 interpolated the bands from 507 irreducible k-points. The sums over the Fermi surface are at 300 K, without spin–orbit coupling. The plasma frequency is Drude's, unscreened. All electrons are taken to have one mean free path λ, which isn't calculated. Correlations that make electrons heavier are left out.", "These are the figures of the magnetic order that is given, and can change much with that order."], "caution": "The crystal's structure or ground state is in some doubt; see the notes after the results.", "values": {"plasma_frequency_eV": 2.47, "rms_fermi_velocity_1e5_m_per_s": 3.07, "resistivity_times_mean_free_path_1e-16_ohm_m2": 26.9, "lowest_plasma_frequency_eV": 1.74, "highest_plasma_frequency_eV": 3.0, "resistivity_times_mean_free_path_along_best_axis_1e-16_ohm_m2": 19.1, "resistivity_times_mean_free_path_along_worst_axis_1e-16_ohm_m2": 48.0, "spin_polarisation_of_current_percent": 10}, "structure": {"cell": {"a": 10.969, "b": 4.471, "c": 14.449, "beta": 110.09}, "sites": [["Y", "4i", 0.03, 0, 0.3789], ["Y", "4i", 0.1027, 0, 0.9219], ["Y", "4i", 0.2413, 0, 0.2243], ["Ag", "4i", 0.2533, 0, 0.6021], ["Al", "4i", 0.3703, 0, 0.4575], ["Al", "4i", 0.3919, 0, 0.9245], ["Al", "4i", 0.4636, 0, 0.7673]], "relaxed_in": "r²SCAN", "starting_structure": "a calculated one from the Alexandria database"}, "ground_state": {"method": "r²SCAN", "program": "dft", "energy_above_hull_meV_per_atom": 20, "magnetic_order": "ferromagnetic"}, "notes_on_the_results": {"notes": ["The plasma frequency is 3.00 eV along b, 2.51 at 4° from a and 1.74 at 4° from the normal to the ab plane, with a root mean square of 2.47.", "The resistivity times λ is 19.1 × 10⁻¹⁶ Ω m² along b, 26.0 at 5° from a and 48.0 at 5° from the normal to the ab plane, with a harmonic mean of 26.9.", "The mean plasma frequency is 1.83 eV for the majority spin and 1.66 eV for the minority spin, which add in squares. In these sums the two spins have 0.32 and 0.27 states per eV and atom, with root-mean-square velocities of 3.10 and 3.04 × 10⁵ m/s. With one relaxation time, the current's spin polarisation is 10%, in favour of the majority spin.", "The remaining notes are on the crystal's structure and ground state.", "DFT often gives a metal weak moments that the real one lacks, so this one's may not be real."]}, "run_times": {"this_property": ["r²SCAN single point with band energies, 5 runs (14 atoms, 288 k-points, spin-polarised): from 40 s (bands at 82 k-points) to 67 s (bands at 320 k-points) on 16 vCPUs (AMD EPYC), summing to 5.0 min.", "BoltzTraP2, band interpolation and Boltzmann transport, 3 runs (14 atoms, 23 bands): from 4 s (82 irreducible k-points) to 6 s (507 irreducible k-points) on 4 vCPUs (AMD EPYC), summing to 14 s.", "Together these used 80 vCPU-minutes."]}}